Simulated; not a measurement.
{"material": "amorphous Ga₅₇In₄₃ oxide", "family": "amorphous oxide semiconductors", "design": {"base": "Ga", "second": "In", "second_percent": 43, "third": null, "third_percent": 0, "fourth": null, "fourth_percent": 0}, "nominal_atomic_percent": {"Ga": 22.8, "In": 17.2, "O": 60.0}, "method": "The learned potential PET-MAD-S 1.6 cooled 6 melts of about 100 atoms (starting temperature 3200 to 3700 K) at 71 to 81 K/ps, with its pressure corrected to DFT's, to 45% of their starting temperature, and then to 300 K in a few ps. r²SCAN+rVV10 then relaxed each glass's atoms and volume at 0 K. Springs kept the hot anions from pairing. So fast a quench leaves more disorder than a real glass has, and the composition may really crystallise or unmix. VASP then calculated the cells in r²SCAN+rVV10 at one k-point, without spin. A cell counts as relaxed if no force is over 0.15 eV/Å. A learned potential proposes how the ions follow a strain or a field, and directions in which it slides are pinned. That can leave one cell's modulus a fifth too high. The moduli are Voigt's averages, an upper bound. Neighbours are counted within 1.32 times the cation's usual distance to its three nearest anions, and their means are over the cations. The mean bond length averages each kind of bond's median. The formation energy is from the elements' crystals and molecules, whose runs had their own cutoff and k-meshes, with no correction. The electrons' responses are plain r²SCAN's. ε∞ is from our DFT code, by perturbation theory on a 3×3×3 mesh, with the cells as VASP had relaxed them. The ions' part of κ is VASP's, with Born charges from a finite field at one k-point. The spectrum is VASP's, of independent electrons on a 3×3×3 mesh, with the empty bands raised by HSE06's shift. Tauc's line is fitted where α is 30,000 to 200,000 per cm, and no gap is given where it ends well below the cells' lowest transitions. The index is at 633 nm, from our DFT code's ε∞, with that spectrum's dispersion.", "check_against_measurements": {"summary": "Against measurements on dense films and bulk glasses of oxides and oxynitrides, this method's mean error, and its root-mean-square error in a change, were: density 1% low and 5% (45 cases); Young's modulus 18% low and 21% (29 cases); index 1% high and 3% (34 cases); dielectric constant κ 3% low and 37% (76 cases); Tauc gap 13% low and 23% (31 cases, and 1 with no value). Over amorphous materials of all sorts, they were 1% high and 2% for 50 bond lengths, and 1% high and 13% for 53 coordination numbers. No formation energy or thermal conductivity was compared. Those cases had ε∞ from VASP's finite field at one k-point, so the index and κ with our DFT code's ε∞ haven't been compared with measurements.", "properties": {"density": {"bar": "met", "least_change_taken_as_resolved": "12%"}, "Young's modulus": {"bar": "missed, with an error in a change of 21% (23% among films), against a bar of 11% and 64% for predicting no change", "least_change_taken_as_resolved": "26%"}, "refractive index": {"bar": "missed, with an error in a change of 4.1% among films, against a bar of 3.5% and 19% for predicting no change", "least_change_taken_as_resolved": "7%"}, "dielectric constant κ": {"bar": "missed, with an error in a change of 37% (45% among films), against a bar of 15% and 90% for predicting no change", "least_change_taken_as_resolved": "57%"}, "mean bond length": {"bar": "missed, with an error in a change of 2.7% among films, against a bar of 2% and 22% for predicting no change", "least_change_taken_as_resolved": "4%"}, "mean coordination number": {"bar": "missed, with an error in a change of 13% (15% among films), against a bar of 10% and 69% for predicting no change", "least_change_taken_as_resolved": "17%"}}}, "density_g_per_cm3": {"mean": 6.065, "standard_error": 0.029, "cells": 6}, "youngs_modulus_gpa": {"mean": 115.342, "standard_error": 3.19, "cells": 6}, "refractive_index": {"mean": 2.045, "standard_error": 0.007, "cells": 4}, "static_dielectric_constant": {"mean": 14.734, "standard_error": 0.79, "cells": 4}, "mean_coordination": {"mean": 5.071, "standard_error": 0.047, "cells": 6}, "mean_bond_length_angstrom": {"mean": 2.02, "standard_error": 0.003, "cells": 6}, "formation_energy_ev_per_atom": {"mean": -1.916, "standard_error": 0.004, "cells": 6}, "reuss_lower_bound_on_youngs_modulus_gpa": 102.702, "neighbours": {"Ga": {"O": {"number": 4.562, "median_distance_angstrom": 1.892}}, "In": {"O": {"number": 5.748, "median_distance_angstrom": 2.154}}, "O": {"Ga": {"number": 1.736, "median_distance_angstrom": 1.892}, "In": {"number": 1.644, "median_distance_angstrom": 2.154}}}, "notes_on_the_results": {"remarks": ["HSE06's highest filled and lowest empty levels at Γ, which may be a defect's, lie 2.64, 2.84, 2.72, 2.80 eV apart in the cells. It puts the six levels on each side of the gap 1.14 eV further apart, on average, than r²SCAN does.", "No Tauc gap is given, since the fitted line ends below the cells' lowest transitions.", "The cells' own indices are 2.027, 2.044, 2.050, 2.058, and those cells' mean density is 6.077 g/cm³."]}, "run_times": ["r²SCAN response to a field in our DFT code, 4 runs (100 atoms): 26 to 33 s each on one H100."]}